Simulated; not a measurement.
{"material": "amorphous Sb₂₂Ag₉Te₆₉", "family": "selector and phase-change alloys", "design": {"base": "Te", "second": "Sb", "second_percent": 22, "third": "Ag", "third_percent": 9, "fourth": null, "fourth_percent": 0}, "nominal_atomic_percent": {"Ag": 9.0, "Sb": 22.0, "Te": 69.0}, "method": "One cell of this glass, which learned potentials quenched from the melt and DFT then relaxed. One cell's values scatter about the glass's. The melts were cooled under a load, which was chosen to bring six trial glasses near their measured densities. So fast a quench leaves more disorder than a real glass has, and the composition may really crystallise or unmix. VASP then calculated the cells in r²SCAN+rVV10 at one k-point, without spin. A cell counts as relaxed if no force is over 0.15 eV/Å. A learned potential proposes how the ions follow a strain or a field, and directions in which it slides are pinned. That can leave one cell's modulus a fifth too high. The moduli are Voigt's averages, an upper bound. Neighbours are counted within 0.4 Å of the sum of their covalent radii but not across four-membered rings, and their means are over the atoms. The mean bond length averages each kind of bond's median. The formation energy is from the elements' crystals and molecules, whose runs had their own cutoff and k-meshes, with no correction. The electrons' responses are plain r²SCAN's. The spectrum is of independent electrons on a finer mesh, with the empty bands raised by HSE06's shift. Tauc's line is fitted where α is 100,000 to 400,000 per cm. The index is at 1550 nm, from that spectrum alone. The index leaves out the defects' absorption, below the Tauc gap or under 0.25 eV in r²SCAN. A nearly gapless cell's index can be a fifth from the others'.", "check_against_measurements": {"summary": "Against measurements on chalcogenide films and glasses, this method's mean error, and its root-mean-square error in a change, were: density 3% low and 4% (32 cases, and 1 with no value); Young's modulus 14% low and 20% (32 cases); index 7% high and 11% (18 cases); dielectric constant κ 4% high and 24% (8 cases, and 2 with no value); Tauc gap 22% low and 29% (27 cases). Over amorphous materials of all sorts, they were 1% high and 2% for 50 bond lengths, and 1% high and 13% for 53 coordination numbers. Between like materials the Tauc gap did no better than predicting no change. There were too few cases to judge dielectric constant κ. No formation energy or thermal conductivity was compared.", "properties": {"density": {"bar": "met", "least_change_taken_as_resolved": "10%"}, "Young's modulus": {"bar": "missed, with an error in a change of 20%, against a bar of 13% and 44% for predicting no change", "least_change_taken_as_resolved": "22%"}, "refractive index": {"bar": "missed, with an error in a change of 11%, against a bar of 3.5% and 22% for predicting no change", "least_change_taken_as_resolved": "13%"}, "mean bond length": {"bar": "missed, with an error in a change of 2.7% among films, against a bar of 2% and 22% for predicting no change", "least_change_taken_as_resolved": "4%"}, "mean coordination number": {"bar": "missed, with an error in a change of 13% (15% among films), against a bar of 10% and 69% for predicting no change", "least_change_taken_as_resolved": "17%"}}, "failed": {"Tauc gap, between like materials": "an error in a change of 29%, against a bar of 9% and 24% for predicting no change"}}, "atoms_in_the_cell": {"Ag": 9, "Sb": 21, "Te": 67}, "density_g_per_cm3": 6.067, "youngs_modulus_gpa": 20.103, "mean_coordination": 2.969, "mean_bond_length_angstrom": 2.889, "formation_energy_ev_per_atom": 0.029, "refractive_index": 5.309, "tauc_gap_ev": 0.507, "bulk_modulus_gpa": 19.877, "shear_modulus_gpa": 7.549, "hse06_gap_between_levels_at_gamma_ev": 0.761, "failures": ["It gave no response to a field. Its Born charges missed their sum rule by over 0.1 e an atom, as a stalled run's can, and it is left out."], "structure_from_the_learned_potential": {"cubic_cell_side_angstrom": 14.684, "positions_angstrom": {"Ag": [[6.792, 1.078, 8.177], [10.393, 11.578, 3.901], [13.511, 0.448, 5.781], [5.709, 12.769, 12.45], [2.205, 7.447, 7.214], [6.501, 10.679, 6.155], [9.644, 11.969, 13.278], [8.239, 6.51, 5.286], [1.362, 14.352, 10.71]], "Sb": [[2.276, 10.256, 11.14], [11.909, 13.557, 10.091], [1.72, 8.833, 0.301], [13.884, 5.613, 1.316], [13.125, 2.392, 11.987], [13.686, 6.652, 11.958], [6.15, 8.952, 0.442], [8.41, 13.861, 2.187], [4.234, 12.84, 8.982], [3.625, 13.099, 4.447], [5.09, 0.585, 0.154], [2.29, 3.123, 12.236], [14.099, 13.245, 3.473], [10.767, 1.126, 4.903], [4.598, 4.371, 8.088], [7.552, 6.396, 0.532], [5.886, 6.799, 11.125], [8.613, 3.417, 2.625], [0.899, 9.498, 3.829], [9.055, 1.36, 11.905], [8.562, 11.941, 8.769]], "Te": [[8.365, 9.756, 2.045], [5.469, 0.539, 10.536], [8.825, 3.592, 14.165], [3.378, 5.883, 10.304], [13.029, 10.853, 4.573], [7.029, 4.506, 9.508], [7.83, 9.661, 12.931], [10.238, 7.57, 1.463], [0.117, 7.164, 5.427], [10.677, 1.126, 2.097], [8.333, 7.026, 8.195], [14.614, 12.136, 10.092], [8.959, 13.675, 5.063], [0.35, 4.248, 10.48], [9.644, 7.548, 13.02], [9.321, 0.251, 9.173], [1.311, 1.96, 2.628], [6.281, 2.645, 6.033], [5.848, 13.33, 6.758], [6.166, 11.138, 10.224], [10.343, 11.018, 10.763], [6.218, 3.046, 13.299], [13.745, 1.111, 9.452], [0.762, 7.882, 9.63], [11.361, 0.252, 13.048], [4.699, 6.631, 6.317], [13.883, 3.244, 5.344], [10.855, 6.991, 4.279], [8.75, 9.563, 5.068], [13.91, 2.742, 0.994], [0.706, 0.911, 13.16], [5.837, 8.449, 8.154], [11.395, 2.818, 8.279], [9.82, 9.495, 7.649], [4.74, 12.182, 0.587], [1.467, 3.376, 7.036], [6.308, 1.147, 2.629], [3.057, 1.734, 9.808], [11.956, 13.044, 7.232], [1.805, 12.322, 2.231], [10.84, 11.687, 1.109], [13.081, 8.794, 8.457], [2.842, 10.298, 7.823], [0.217, 10.658, 13.113], [1.586, 14.089, 6.431], [3.217, 7.625, 2.679], [8.941, 3.469, 5.582], [6.628, 5.58, 3.116], [1.248, 6.211, 14.005], [13.898, 8.892, 1.679], [3.175, 1.752, 5.632], [3.851, 10.379, 5.219], [12.519, 9.153, 12.949], [12.731, 5.172, 7.527], [2.953, 12.752, 12.591], [7.775, 14.051, 13.682], [5.074, 5.623, 13.696], [11.931, 5.105, 13.808], [11.58, 6.744, 9.736], [13.268, 13.032, 0.799], [1.587, 5.562, 3.585], [11.439, 4.483, 3.205], [10.58, 3.838, 10.722], [4.072, 8.681, 12.77], [14.464, 11.657, 7.297], [3.375, 2.916, 1.089], [6.164, 11.841, 3.003]]}}, "structure_relaxed_by_dft": {"cubic_cell_side_angstrom": 14.896, "positions_angstrom": {"Ag": [[6.664, 0.872, 8.317], [10.615, 11.58, 4.086], [13.383, 0.816, 6.499], [5.488, 13.571, 11.669], [2.104, 7.111, 7.127], [6.67, 10.94, 6.118], [9.551, 11.778, 13.634], [8.522, 6.55, 5.54], [1.313, 14.565, 10.889]], "Sb": [[2.14, 10.564, 11.179], [11.944, 13.798, 10.202], [1.913, 9.081, 0.189], [14.427, 5.734, 1.247], [13.274, 2.587, 12.276], [13.981, 7.025, 12.167], [6.22, 8.793, 0.575], [8.703, 14.18, 2.125], [4.09, 12.584, 8.861], [3.501, 13.38, 4.423], [5.4, 0.35, 14.719], [2.404, 3.615, 12.147], [14.144, 13.303, 3.426], [10.598, 1.049, 5.435], [4.873, 4.238, 8.204], [7.971, 6.46, 0.727], [5.737, 6.976, 11.435], [8.756, 3.373, 2.925], [1.013, 9.251, 3.915], [9.258, 1.16, 12.042], [8.537, 12.092, 8.894]], "Te": [[8.149, 9.99, 2.21], [5.494, 1.333, 10.772], [9.317, 3.565, 0.016], [3.386, 5.88, 10.319], [13.308, 10.856, 4.594], [7.265, 4.734, 9.613], [7.718, 9.552, 13.147], [10.366, 7.841, 1.654], [0.095, 6.982, 5.264], [11.074, 1.127, 2.645], [8.296, 7.117, 8.344], [14.646, 12.445, 10.238], [8.912, 13.709, 4.94], [0.112, 4.481, 10.775], [9.831, 7.691, 13.248], [9.381, 0.354, 9.206], [1.62, 1.96, 2.833], [6.424, 2.566, 6.114], [5.822, 13.477, 6.883], [6.168, 11.174, 10.313], [10.338, 11.344, 10.995], [7.036, 3.189, 13.401], [13.86, 1.225, 9.674], [0.848, 8.075, 9.501], [11.596, 0.027, 13.1], [4.744, 6.508, 6.442], [13.975, 3.336, 5.592], [11.032, 6.954, 4.276], [8.901, 9.677, 5.252], [14.528, 2.485, 0.861], [0.833, 1.246, 13.523], [5.783, 8.509, 8.148], [11.568, 2.96, 8.662], [9.983, 9.815, 7.841], [4.793, 12.437, 0.363], [1.4, 3.458, 7.163], [6.386, 1.114, 2.364], [2.857, 1.739, 9.992], [12.164, 13.316, 7.19], [1.697, 12.547, 2.272], [10.82, 11.774, 1.21], [13.241, 8.99, 8.657], [2.907, 10.232, 7.482], [0.2, 10.759, 13.308], [1.523, 14.182, 6.428], [3.38, 7.714, 2.78], [9.039, 3.55, 6.031], [6.961, 5.644, 3.292], [1.53, 6.4, 14.166], [14.246, 8.762, 1.615], [3.096, 1.727, 5.823], [4.095, 10.64, 4.969], [12.533, 9.445, 13.185], [12.805, 5.41, 7.806], [2.961, 13.025, 12.664], [7.696, 13.986, 13.45], [5.377, 5.427, 13.886], [12.366, 5.44, 13.958], [11.803, 6.932, 10.059], [13.293, 12.978, 0.745], [1.993, 5.383, 3.4], [11.561, 4.428, 3.19], [10.801, 3.999, 11.136], [4.055, 9.084, 12.759], [14.512, 11.785, 7.337], [3.626, 3.499, 1.795], [6.286, 12.239, 2.774]]}}, "run_times": ["melt and quench on the learned potential PET-MAD-S 1.6 (with VASP's single points, to correct its pressure), 6 runs (97 to 103 atoms): 4,858 to 7,178 s each on 4 vCPUs (AMD EPYC, Intel Xeon).", "r²SCAN+rVV10 relaxation in VASP, 6 runs (97 to 103 atoms): 1,146 to 2,031 s each on 16 vCPUs (AMD EPYC).", "r²SCAN response to a field in VASP, with no result, 3 runs: 110 to 197 s each on 16 vCPUs (AMD EPYC).", "r²SCAN+rVV10 elastic constants in VASP, 6 runs (97 to 103 atoms): 1,099 to 1,792 s each on 16 vCPUs (AMD EPYC, Intel Xeon).", "HSE06 levels in VASP, 4 runs (97 to 103 atoms): 269 to 327 s each on 16 vCPUs (AMD EPYC, Intel Xeon).", "r²SCAN optical spectrum in VASP, 4 runs (97 to 103 atoms): 590 to 815 s each on 16 vCPUs (AMD EPYC).", "r²SCAN response to a field in VASP (97 atoms): 10,049 s on 16 vCPUs (AMD EPYC)."]}